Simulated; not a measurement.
{"formula": "V12IrAl3", "space_group": "Pmmm", "property": "orbital make-up of the electronic states", "method": {"name": "r²SCAN, with Löwdin's projections of the states", "program": "our DFT code", "known_error": "In our tests on 61 crystals, our DFT code and VASP agreed within 0.05 eV on a centre and 1 point on a share nine times in ten, but another choice of orbitals often changes a share by 10 to 60% of itself, and typically moves a centre by 0.1 eV, or by 0.3 for an early metal's d and 0.7 for a metal's p."}, "notes": ["Our DFT code projects the states on free atoms' orbitals, made orthogonal by Löwdin's method, and our own script averages over energy, so counts and shares are approximate.", "A shell's centre is the mean energy of the middle 80% of its filled states, over all its element's atoms, and its marks are the means around their 10% and 90% points. Its count includes its share of the bonds, so a formally empty shell has one too.", "Energies are from the Fermi level, and states are counted down to −12 eV, or −17 for V 3d and Al 3p. A shell may have gaps between its marks, so its centre is a mean and needn't be a level. Weight in a distant band can pull a mark far out, and the centre too.", "Densities of states are of both spins, and are converged to about 5%, except beside narrow peaks and in dips. Those at the Fermi level are averaged over about 0.1 eV, so beside a steep edge they take in its tail.", "The rest of the states lies in shells that aren't named, such as most elements' outer s, or in no orbital, as between the atoms. Most metals' empty p shells aren't projected on, so their neighbours' counts and shares take in part of that weight.", "These states are calculated without spin–orbit coupling, which would split Ir 5d."], "caution": "The crystal's structure or ground state is in some doubt; see the notes after the results.", "structure": {"cell": {"a": 4.769, "b": 4.752, "c": 9.585}, "sites": [["V", "2m", 0, 0.2517, 0], ["V", "2n", 0, 0.2439, 0.5], ["V", "2s", 0.5, 0, 0.1187], ["V", "2s", 0.5, 0, 0.3685], ["V", "4x", 0.2548, 0.5, 0.2471], ["Ir", "1f", 0.5, 0.5, 0], ["Al", "1h", 0.5, 0.5, 0.5], ["Al", "2q", 0, 0, 0.2501]], "relaxed_in": "r²SCAN", "starting_structure": "a calculated one from the Alexandria database"}, "values": {"filled_shells": {"V 3d": {"electrons_per_atom": 4.0, "centre_eV": -1.49, "lower_mark_eV": -3.7, "upper_mark_eV": -0.3}, "Ir 5d": {"electrons_per_atom": 7.8, "centre_eV": -4.02, "lower_mark_eV": -4.7, "upper_mark_eV": -2.0}, "Al 3p": {"electrons_per_atom": 2.6, "centre_eV": -2.65, "lower_mark_eV": -4.8, "upper_mark_eV": -0.9}}, "states_at_the_fermi_level_per_eV_per_atom": 1.17, "mean_states_per_eV_per_atom_in_ranges_from_the_fermi_level": {"−1.5 to 0 eV": 1.31, "−0.3 to 0 eV": 1.31, "0 to 0.3 eV": 1.01, "0 to 1.5 eV": 0.81}, "shares_at_the_fermi_level_percent": {"V 3d": 86, "Al 3p": 4, "Ir 5d": 1, "the rest": 9}, "states_at_the_fermi_level_per_eV_per_atom_of_its_element": {"V 3d": 1.34, "Ir 5d": 0.18, "Al 3p": 0.22}}, "ground_state": {"method": "r²SCAN", "program": "our DFT code", "energy_above_hull_meV_per_atom": 66, "magnetic_order": "antiferromagnetic", "kind_of_order_is_decided_in_this_method": false}, "notes_on_the_results": {"notes": ["Within 1.5 eV of the Fermi level the density of states, per eV and atom and averaged over about 0.1 eV, is highest (1.79) at −1.40 eV. It stays above half of that from −2.18 to −0.63 eV, which reaches beyond those 1.5 eV. Within 1.5 eV of the Fermi level it is lowest (0.57) at +0.90 eV.", "The remaining notes are on the crystal's structure and ground state.", "The magnetic order is undecided, since the lowest states are too close to rank with confidence. DFT often gives a metal weak moments that the real one lacks, so this one's may not be real."]}, "run_times": {"this_property": ["Our DFT code, r²SCAN single point with density of states (16 atoms, 256 k-points, 1,372-point k-mesh for the density of states, spin-polarised): 4.4 min on 16 vCPUs (AMD EPYC)."]}}